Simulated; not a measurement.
{"fragment": "O", "formula": "O", "covered_by": "CO*, 4 in the cell, or 3.6 a nm²", "face": "CoSi₂(111)", "about": "Part of a network of reactions for the thermal atomic layer deposition of CoSi2 on itself. The slab was cut from the crystal at rev-vdW-DF2's lattice (a = 5.349 Å), and is 10.7 Å thick, with its lowest 50% of atoms held and Si outermost. In rev-vdW-DF2 it had the lowest surface energy of 18 endings of 9 low-index faces that aren't polar, each in its smallest cell, at chemical potentials midway between those of the film's equilibria with its two neighbouring solids. In rev-vdW-DF2's tests of this slab with Cl, CO and an adatom, a finer k-mesh than the energies' moved an energy of adsorption by up to 0.02 eV (1.6%), a wider cell (where the site was the same) by 0.01 eV (1.2%), and more held layers by 0.09 eV (7.5%), where the percentages are of those energies' mean size.", "method": "Plane-wave PAW DFT in our DFT code. rev-vdW-DF2 made the structures and vibrations, from starts that learned potentials proposed, and r²SCAN+rVV10, optB88-vdW and RPBE are single points on those structures. optB88-vdW is close kin to rev-vdW-DF2, so their agreement shows little. RPBE has no dispersion, so it binds large fragments too weakly, to the slab and to each other. A star marks what is adsorbed. Energies are electronic, with no zero-point energy unless they say so. PET-MAD ran with D3 dispersion. The slab is Co36Si72, with its lowest 54 atoms held, in a cell of 1.12 nm² by 27.5 Å, with a dipole correction. Its k-mesh is 2×2 shifted for structures and 3×3 shifted for energies, which are extrapolated from a Gaussian smearing of 0.2 eV. Each energy had a search for lower electronic states. rev-vdW-DF2's also tested for a magnet, and the other methods have spin only where it found one. In a bond or a structure the slab's atoms are marked (s) and the layer's (l), and z is from the slab's highest atom under the layer alone. Atoms count as bonded within 1.22 times the sum of their covalent radii plus 0.1 Å, and hollows of different stacking aren't told apart. Wavenumbers are with the slab held still, so by the reduced mass the stretch of a bond to one of its atoms is too low, by up to about half where that atom is much the lighter. The layer is held still too, so the stretch of a heavy atom's bond to one of its light atoms can be several times too low. The layer's copies are spectators, and whatever the equation names is added to them. Every structure has that same count, which stay whole on the slab but are arranged anew, and its energy is taken against the layer alone, as its own search arranged it, which needn't be the lowest way. What is added can squeeze the spectators into the rest of a small cell, which can cost more than on a wide face at this coverage. Only a metal atom that is added, bare or in a complex, may bond to spectators, and not if one of its ligands is their like. Any other bond to one counts as another species, and so as another step. Whether such a layer would form, or last at a process's temperature, isn't tested here.", "the_layer_alone_in_rev-vdW-DF2": {"copies_by_their_bonds": {"C to 1 Co": 4}}, "known_errors": ["Against 9 binding energies of H, O and small molecules on Ru, Rh and Ir, derived from measurements, the mean absolute error was 0.33 eV (29% of the mean size) in rev-vdW-DF2, 0.49 (43%) in r²SCAN+rVV10, 0.33 (29%) in optB88-vdW and 0.29 (25%) in RPBE. In rev-vdW-DF2, all of them were too strong. RPBE's error is mostly that of NH₃ and two alkanes, which it binds too weakly or not at all. In rev-vdW-DF2, 7 differences between them of over 0.2 eV (0.61 on average) were 25% off, and 100% had the right sign. So rev-vdW-DF2 missed our pass mark (0.2 eV and 25%, with differences under 50% off and 85% right in sign). Trends between faces are barely tested. No measured case had a halogen, a precursor or a large ligand, or was on Mo or a compound.", "That check is of clean faces. Among spectators only two values were checked, water's binding among O on Ru and CO's barrier to burning among O on Rh (with 0.44 of a layer, against the measured 0.5), and the mean absolute error was 0.18 eV (20% of the mean size) in rev-vdW-DF2, 0.33 (37%) in r²SCAN+rVV10, 0.18 (21%) in optB88-vdW and 0.27 (30%) in RPBE. These are too few for a pass.", "A lower arrangement may exist. A fragment that is no step's reactant has seldom had such a start.", "Of 161 random states and tops on covered faces, a search twice as long from another seed found one lower by over 0.1 eV for 29 (18%), by 1.12 eV at most, and only a higher one for 25. It found one for 1 of the 2 that had none.", "In 14 random cases with no spin in the narrower cells, VASP's r²SCAN+rVV10 gave the saddles' heights over their two ends within 0.008 eV of this program's on average (1.0% of their mean size), and 0.04 eV at worst."], "search": "The learned potential PET-MAD relaxed 65 starts, and then 32 changes to the lowest. Another learned potential relaxed the lowest again. DFT relaxed 3 of the proposed structures.", "reaction": "H2O(g) → O* + H2(g)", "its_energy_eV": {"covered": {"rev-vdW-DF2": -0.13, "r²SCAN+rVV10": -0.2, "optB88-vdW": -0.23, "RPBE": 0.25, "range": "0.48 eV, 237% of their mean size (0.10 eV without RPBE)", "signs": "differ, but only by RPBE's"}, "clean": {"rev-vdW-DF2": -0.13, "r²SCAN+rVV10": -0.13, "optB88-vdW": -0.24, "RPBE": 0.19}}, "rise_from_the_clean_face_eV": {"rev-vdW-DF2": 0.0, "r²SCAN+rVV10": -0.07, "optB88-vdW": 0.01, "RPBE": 0.06, "range": "0.13 eV, of values near zero (0.08 eV without RPBE)", "signs": "differ, but only by RPBE's"}, "in_rev-vdW-DF2": {"bonded": "O to 1 Co and 1 Si", "bonded_on_the_clean_face": "O to 1 Co and 1 Si", "bonds_to_the_slab_Å": {"O1–Si(s)": [1.61], "O1–Co(s)": [2.04]}, "bader_charge_e": -1.33, "work_function_eV": {"the_layer_alone": 5.38, "with_it": 5.55}, "wavenumbers_cm-1": "192 339 743", "to_the_nearest_spectators_Å": ["O1–C(l) 3.05", "O1–C(l) 3.09", "O1–C(l) 3.83"], "structure_Å": "O1 0.00 0.00 1.20; Co(s) -0.91 0.50 -0.56; Si(s) 1.01 -0.61 0.10; C(l) 3.01 0.46 1.42; C(l) 1.10 -2.88 1.41; C(l) 1.03 3.68 1.47"}, "run_times": ["a search for a fragment's layers with the learned potential PET-MAD (144 atoms): 5,457 s on 16 vCPUs (AMD EPYC).", "anneals by molecular dynamics, and relaxations with a learned potential, and not DFT (116 atoms): 148 s on one shared H100.", "relaxations with a learned potential, and not DFT, 2 runs (116 to 117 atoms): 1 s each on one shared H100.", "rev-vdW-DF2 relaxation of a slab in our DFT code, 6 runs (116 to 117 atoms): 117 to 202 s each on 16 vCPUs (AMD EPYC, Intel Xeon).", "rev-vdW-DF2 single point on a slab in our DFT code, with a search for lower electronic states, 3 runs (116 to 117 atoms): 50 to 374 s each on 16 vCPUs (AMD EPYC).", "a search for a fragment's poses with the learned potential PET-MAD (109 atoms): 141 s on 16 vCPUs (AMD EPYC).", "a search for a fragment's poses among spectators with the learned potential PET-MAD (117 atoms): 375 s on 16 vCPUs (AMD EPYC).", "r²SCAN+rVV10 single point on a slab in our DFT code, with a search for lower electronic states, 2 runs (116 to 117 atoms): 226 to 349 s each on 16 vCPUs (AMD EPYC).", "optB88-vdW single point on a slab in our DFT code, with a search for lower electronic states, 2 runs (116 to 117 atoms): 78 to 490 s each on 16 vCPUs (AMD EPYC, Intel Xeon).", "RPBE single point on a slab in our DFT code, with a search for lower electronic states, 2 runs (116 to 117 atoms): 49 to 174 s each on 16 vCPUs (AMD EPYC, Intel Xeon).", "rev-vdW-DF2 force constants of an adsorbate by finite differences in our DFT code (117 atoms): 81 s on 16 vCPUs (AMD EPYC)."]}